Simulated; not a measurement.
{"formula": "Y3ScZn2", "space_group": "Pmc2_1", "property": "relaxed structure and formation energy", "method": {"name": "r²SCAN", "program": "dft", "known_error": "On alloys and other crystals with few anions or none in our tests, it missed measured formation enthalpies by 0.05 eV per atom and volumes by 1.5% on average. Its competing phases and elements may have used any of our builds. Put on one zero, their energies agreed within 0.13 meV per atom in nine of ten, but about one magnetic run in fifty ended in another state."}, "notes": ["A learned potential took the relaxation's first steps, and DFT finished it. No distortion of lower symmetry was looked for, except any that an order of spins or orbitals brings, so the crystal may be unstable against one.", "The hull is built from a list of measured and predicted phases of these elements, in the same method. Most of those were relaxed by a learned potential and then loosely by DFT, which in a few left the potential's cell as it was.", "In our tests the cohesive energies of 22 transition metals missed by 0.4 eV per atom on average, and a compound carries its elements' errors in proportion.", "The states at the Fermi level are averaged over about 0.1 eV.", "A label such as Y1 counts that element's sites, in the structure's order.", "The formation energy is relative to hcp Y (ferromagnetic in r²SCAN, unlike the real metal; the moments lower that metal by about 40 meV per Y atom), hcp Sc (ferromagnetic in r²SCAN, unlike the real metal; the moments lower that metal by about 40 meV per Sc atom) and hcp Zn.", "Our list of phases has no other structure of this formula, so none was compared."], "values": {"formation_energy_eV_per_atom": -0.265, "energy_above_hull_meV_per_atom": 14, "cohesive_energy_eV_per_atom": 3.49, "band_gap_eV": 0.0, "states_at_fermi_level_per_eV_per_atom": 0.32, "unenhanced_sommerfeld_coefficient_mJ_per_K2_per_mol_of_atoms": 0.75, "density_g_per_cm3": 5.01, "volume_Å3_per_atom": 24.45, "magnetic_order": "none", "dimensions_of_bonding": 3, "is_polar": true, "nearest_neighbours_Å": {"Y–Zn": 2.84, "Sc–Zn": 2.89}, "neighbours": {"Y1": "5 Zn (1 at 2.94, 2 at 3.05 and 2 at 3.60 Å) and 8 Y at 3.36 to 3.70 Å", "Y2": "5 Zn (4 at 2.84 to 3.08 and 1 at 3.53 Å), 4 Sc (2 at 3.34 and 2 at 3.42 Å) and 4 Y (1 at 3.36, 2 at 3.65 and 1 at 3.70 Å)", "Y3": "5 Zn (4 at 2.95 to 3.05 and 1 at 3.60 Å), 2 Sc at 3.26 and 3.51 Å and 6 Y (2 at 3.46, 2 at 3.49 and 2 at 3.65 Å)", "Sc": "5 Zn (1 at 2.89, 2 at 3.06 and 2 at 3.60 Å), 6 Y at 3.26 to 3.51 Å and 2 Sc at 3.42 Å", "Zn1": "6 Y (5 at 2.84 to 3.00 and 1 at 3.53 Å) and 4 Sc (2 at 3.06 and 2 at 3.60 Å)", "Zn2": "1 Sc at 2.89 Å and 9 Y (6 at 2.95 to 3.08 and 3 at 3.60 Å)"}, "lowest_mixture_of_other_formulas": [{"formula": "Y2Zn", "space_group": "Pnma", "share_of_atoms": 0.75, "formation_energy_eV_per_atom": -0.273, "structure_is_from": "OQMD"}, {"formula": "Sc2Zn", "space_group": "Pnma", "share_of_atoms": 0.25, "formation_energy_eV_per_atom": -0.295, "structure_is_from": "OQMD"}], "energy_above_that_mixture_meV_per_atom": 14}, "structure": {"cell": {"a": 5.01, "b": 8.972, "c": 6.528}, "sites": [["Y", "2a", 0, 0.0548, 0], ["Y", "2a", 0, 0.3395, 0.3344], ["Y", "2b", 0.5, 0.1821, 0.6793], ["Sc", "2b", 0.5, 0.4426, 0.0265], ["Zn", "2a", 0, 0.3457, 0.7937], ["Zn", "2b", 0.5, 0.1556, 0.229]], "relaxed_in": "r²SCAN", "before_relaxation": {"source": "a calculated one from the Alexandria database", "space_group": "Pmc2_1", "cell": {"a": 5.022, "b": 9.041, "c": 6.513}, "sites": [["Y", "2a", 0, 0.0516, 0], ["Y", "2a", 0, 0.3375, 0.3357], ["Y", "2b", 0.5, 0.1837, 0.6827], ["Sc", "2b", 0.5, 0.4459, 0.0293], ["Zn", "2a", 0, 0.347, 0.8001], ["Zn", "2b", 0.5, 0.1552, 0.2274]]}}, "notes_on_the_results": {"notes": ["No lower state came from starting with parallel or opposed spins."]}, "run_times": {"relaxation_and_ground_state": ["The learned potential PET-MAD, first guess at the structure, which DFT may not use (12 atoms): 12 s on 4 vCPUs (AMD EPYC).", "r²SCAN single point, 3 runs (12 atoms): from 19 s (160 k-points, light settings) to 37 s (36 k-points, spin-polarised) on 4 vCPUs (AMD EPYC), summing to 82 s.", "r²SCAN single point, 9 runs: from 13 s (12 atoms, 160 k-points, spin-polarised, light settings) to 57 s (24 atoms, 105 k-points, spin-polarised, light settings) on 16 vCPUs (AMD EPYC), summing to 4.0 min.", "r²SCAN relaxation (12 atoms, 120 k-points, 5 steps): 14 s on 16 vCPUs (AMD EPYC).", "r²SCAN single point with band energies (12 atoms, 160 k-points, bands at 162 k-points): 37 s on 16 vCPUs (AMD EPYC).", "Together these used 85 vCPU-minutes."]}}